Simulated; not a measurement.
{"formula": "V2WMoC3", "space_group": "Cm", "property": "orbital make-up of the electronic states", "method": {"name": "r²SCAN, with Löwdin's projections of the states", "program": "our DFT code", "known_error": "In our tests on 61 crystals, our DFT code and VASP agreed within 0.05 eV on a centre and 1 point on a share nine times in ten, but another choice of orbitals often changes a share by 10 to 60% of itself, and typically moves a centre by 0.1 eV, or by 0.3 for an early metal's d and 0.7 for a metal's p."}, "notes": ["Our DFT code projects the states on free atoms' orbitals, made orthogonal by Löwdin's method, and our own script averages over energy, so counts and shares are approximate.", "A shell's centre is the mean energy of the middle 80% of its filled states, over all its element's atoms, and its marks are the means around their 10% and 90% points. Its count includes its share of the bonds, so a formally empty shell has one too.", "Energies are from the Fermi level, and states are counted down to −17 eV. A shell may have gaps between its marks, so its centre is a mean and needn't be a level. Weight in a distant band can pull a mark far out, and the centre too.", "Densities of states are of both spins, and are converged to about 5%, except beside narrow peaks and in dips. Those at the Fermi level are averaged over about 0.1 eV, so beside a steep edge they take in its tail.", "The rest of the states lies in shells that aren't named, such as most elements' outer s, or in no orbital, as between the atoms. Most metals' empty p shells aren't projected on, so their neighbours' counts and shares take in part of that weight.", "These states are calculated without spin–orbit coupling, which would split W 5d."], "structure": {"cell": {"a": 9.765, "b": 2.971, "c": 5.154, "beta": 99.07}, "sites": [["V", "2a", 0, 0, 0], ["V", "2a", 0.256, 0, 0.7714], ["W", "2a", 0.5015, 0, 0.5131], ["Mo", "2a", 0.7526, 0, 0.2531], ["C", "2a", 0.3764, 0, 0.1269], ["C", "2a", 0.6272, 0, 0.8828], ["C", "2a", 0.8791, 0, 0.6428]], "relaxed_in": "r²SCAN", "starting_structure": "a calculated one from the Open Quantum Materials Database"}, "values": {"filled_shells": {"V 3d": {"electrons_per_atom": 3.8, "centre_eV": -3.49, "lower_mark_eV": -8.0, "upper_mark_eV": -0.5}, "W 5d": {"electrons_per_atom": 4.8, "centre_eV": -4.18, "lower_mark_eV": null, "upper_mark_eV": -0.9}, "Mo 4d": {"electrons_per_atom": 5.1, "centre_eV": -3.86, "lower_mark_eV": null, "upper_mark_eV": -0.8}, "C 2p": {"electrons_per_atom": 3.3, "centre_eV": -5.35, "lower_mark_eV": -7.3, "upper_mark_eV": -3.0}}, "states_at_the_fermi_level_per_eV_per_atom": 0.5, "mean_states_per_eV_per_atom_in_ranges_from_the_fermi_level": {"−1.5 to 0 eV": 0.38, "−0.3 to 0 eV": 0.43, "0 to 0.3 eV": 0.52, "0 to 1.5 eV": 0.89}, "shares_at_the_fermi_level_percent": {"V 3d": 54, "Mo 4d": 21, "W 5d": 15, "C 2p": 7, "the rest": 3}, "states_at_the_fermi_level_per_eV_per_atom_of_its_element": {"V 3d": 0.95, "W 5d": 0.53, "Mo 4d": 0.74, "C 2p": 0.079}}, "ground_state": {"method": "r²SCAN", "program": "our DFT code", "energy_above_hull_meV_per_atom": 95, "magnetic_order": "none"}, "notes_on_the_results": {"notes": ["Part of W 5d lies far down, among the s bands, which pull its lower mark down to −9.4 eV, so that isn't given as a value.", "Part of Mo 4d lies far down, among the s bands, which pull its lower mark down to −8.8 eV, so that isn't given as a value.", "Within 1.5 eV of the Fermi level the density of states, per eV and atom and averaged over about 0.1 eV, is highest (1.24) at +1.45 eV. Within 1.5 eV of the Fermi level it is lowest (0.32) at −1.20 eV."]}, "run_times": {"this_property": ["Our DFT code, r²SCAN single point with density of states (7 atoms, 1,008 k-points, 6,877-point k-mesh for the density of states): 53 s on 16 vCPUs (AMD EPYC)."]}}